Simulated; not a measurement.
{"series": "CH3C(O)CHCCH* → CH2C(O)CHCCH* + H*, on the clean faces of conductors", "what_changes": "the face", "about": "These values are gathered from the members' own records, and the series may have further members that aren't given here. A pair of members is compared in the methods that have both. The methods disagree on it if two put it in opposite orders, each by more than any stated margin, and it's otherwise too close to tell if one is within that margin. Signs are counted likewise. A percentage is null where the mean size is within the margin. Agreement between methods doesn't show that they're right.", "quantities": [{"quantity": "the reaction's energy, in eV", "methods_and_checks": ["Plane-wave PAW DFT. rev-vdW-DF2 made the structures and vibrations, from starts that learned potentials proposed, and r²SCAN+rVV10, optB88-vdW and RPBE are single points on those structures. optB88-vdW is close kin to rev-vdW-DF2, so their agreement shows little, and RPBE has no dispersion, so it binds large fragments too weakly. A star marks what is adsorbed. Each fragment is alone in its cell on a clean face, where a film that grows is crowded and rough. Energies are electronic, with no zero-point energy unless they say so. Against 9 binding energies of H, O and small molecules on Ru, Rh and Ir, derived from measurements, the mean absolute error was 0.33 eV (29% of the mean size) in rev-vdW-DF2, 0.49 (43%) in r²SCAN+rVV10, 0.33 (29%) in optB88-vdW and 0.29 (25%) in RPBE. In rev-vdW-DF2, all of them were too strong. RPBE's error is mostly that of NH₃ and two alkanes, which it binds too weakly or not at all. In rev-vdW-DF2, 7 differences between them of over 0.2 eV (0.61 on average) were 25% off, and 100% had the right sign. So rev-vdW-DF2 missed our pass mark (0.2 eV and 25%, with differences under 50% off and 85% right in sign). Trends between faces are barely tested. No measured case had a halogen, a precursor or a large ligand, or was on Mo or a compound."], "members": [{"member": "IrAl(110)", "rev-vdW-DF2": -0.1, "r²SCAN+rVV10": -0.18, "optB88-vdW": 0.02, "RPBE": 0.09}, {"member": "ScSi(010)", "rev-vdW-DF2": 0.09, "r²SCAN+rVV10": 0.15, "optB88-vdW": 0.1, "RPBE": 0.37}], "agreement": {"margin": 0.05, "all methods but RPBE": {"on_each_member's_sign": {"agree": 1, "disagree": 0, "too_close_to_tell": 1}, "on_each_pair's_order": {"agree": 1, "disagree": 0}}, "all methods": {"on_each_member's_sign": {"agree": 1, "disagree": 1}, "on_each_pair's_order": {"agree": 1, "disagree": 0}}, "r²SCAN+rVV10 against rev-vdW-DF2": {"on_each_member's_sign": {"agree": 2, "disagree": 0}, "on_each_pair's_order": {"agree": 1, "disagree": 0}, "mean_difference": -0.01, "mean_absolute_difference_as_percent_of_the_mean_size": 73.7, "mean_absolute_difference_in_changes_between_members_as_percent_of_their_mean_size": 73.7}, "optB88-vdW against rev-vdW-DF2": {"on_each_member's_sign": {"agree": 1, "disagree": 0, "too_close_to_tell": 1}, "on_each_pair's_order": {"agree": 1, "disagree": 0}, "mean_difference": 0.065, "mean_absolute_difference_as_percent_of_the_mean_size": 68.4, "mean_absolute_difference_in_changes_between_members_as_percent_of_their_mean_size": 57.9}, "RPBE against rev-vdW-DF2": {"on_each_member's_sign": {"agree": 1, "disagree": 1}, "on_each_pair's_order": {"agree": 1, "disagree": 0}, "mean_difference": 0.235, "mean_absolute_difference_as_percent_of_the_mean_size": 247.4, "mean_absolute_difference_in_changes_between_members_as_percent_of_their_mean_size": 47.4}}}, {"quantity": "the barrier, as the rise from the reactants to the highest of them, the top and the products, in eV", "methods_and_checks": ["Plane-wave PAW DFT. rev-vdW-DF2 made the structures and vibrations, from starts that learned potentials proposed, and r²SCAN+rVV10, optB88-vdW and RPBE are single points on those structures. optB88-vdW is close kin to rev-vdW-DF2, so their agreement shows little, and RPBE has no dispersion, so it binds large fragments too weakly. A star marks what is adsorbed. Each fragment is alone in its cell on a clean face, where a film that grows is crowded and rough. Energies are electronic, with no zero-point energy unless they say so. Against 15 barriers of small molecules on Ru, Rh, Ir and NiAl, derived from measurements (three are those of functionals that match molecular beams, one of them RPBE), the mean absolute error was 0.41 eV (46% of the mean size) in rev-vdW-DF2, 0.50 (55%) in r²SCAN+rVV10, 0.35 (39%) in optB88-vdW and 0.16 (18%) in RPBE. On average rev-vdW-DF2 put the 7 from the gas 0.56 eV (77%) too low, the 5 splittings on the surface 0.29 eV (31%) too low and the 3 recombinations 0.28 eV (22%) too high. In rev-vdW-DF2, 29 differences between them of over 0.2 eV (0.87 on average) were 58% off, and 86% had the right sign. So rev-vdW-DF2 missed our pass mark (0.2 eV and 25%, with differences under 50% off and 85% right in sign). RPBE met it. Trends between faces are barely tested. No measured case had a halogen, a precursor or a large ligand, or was on Mo or a silicide."], "members": [{"member": "IrAl(110)", "rev-vdW-DF2": 0.95, "r²SCAN+rVV10": 1.07, "optB88-vdW": 0.99, "RPBE": 1.04}, {"member": "ScSi(010)", "rev-vdW-DF2": 0.95, "r²SCAN+rVV10": 1.1, "optB88-vdW": 1.02, "RPBE": 1.27}], "agreement": {"margin": 0.05, "all methods but RPBE": {"on_each_member's_sign": {"agree": 2, "disagree": 0}, "on_each_pair's_order": {"agree": 0, "disagree": 0, "too_close_to_tell": 1}}, "all methods": {"on_each_member's_sign": {"agree": 2, "disagree": 0}, "on_each_pair's_order": {"agree": 0, "disagree": 0, "too_close_to_tell": 1}}, "r²SCAN+rVV10 against rev-vdW-DF2": {"on_each_member's_sign": {"agree": 2, "disagree": 0}, "on_each_pair's_order": {"agree": 0, "disagree": 0, "too_close_to_tell": 1}, "mean_difference": 0.135, "mean_absolute_difference_as_percent_of_the_mean_size": 14.2, "mean_absolute_difference_in_changes_between_members_as_percent_of_their_mean_size": null}, "optB88-vdW against rev-vdW-DF2": {"on_each_member's_sign": {"agree": 2, "disagree": 0}, "on_each_pair's_order": {"agree": 0, "disagree": 0, "too_close_to_tell": 1}, "mean_difference": 0.055, "mean_absolute_difference_as_percent_of_the_mean_size": 5.8, "mean_absolute_difference_in_changes_between_members_as_percent_of_their_mean_size": null}, "RPBE against rev-vdW-DF2": {"on_each_member's_sign": {"agree": 2, "disagree": 0}, "on_each_pair's_order": {"agree": 0, "disagree": 0, "too_close_to_tell": 1}, "mean_difference": 0.205, "mean_absolute_difference_as_percent_of_the_mean_size": 21.6, "mean_absolute_difference_in_changes_between_members_as_percent_of_their_mean_size": null}}}]}